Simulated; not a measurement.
{"formula": "Bi2Se2Cl7", "space_group": "P4/n", "property": "relaxed structure and formation energy", "method": {"name": "r²SCAN+rVV10", "program": "dft", "known_error": "On layered crystals in our tests, it missed measured formation enthalpies by 0.08 eV per atom and volumes by 1.9% on average. Its competing phases and elements may have used any of our builds. Put on one zero, their energies agreed within 0.13 meV per atom in nine of ten, but about one magnetic run in fifty ended in another state."}, "notes": ["A learned potential took the relaxation's first steps, and DFT finished it. No distortion of lower symmetry was looked for, except any that an order of spins or orbitals brings, so the crystal may be unstable against one.", "The values with spin–orbit coupling rest on a further run, with no atom moved. All the others leave it out. In our tests on four compounds of Pb, formation energies lay 0.12 eV per atom below measured enthalpies on average without the coupling, and 0.03 below with it.", "The hull is built from a list of measured and predicted phases of these elements, in the same method. Most of those were relaxed by a learned potential and then loosely by DFT, which in a few left the potential's cell as it was.", "Without spin–orbit coupling, which lowers free atoms of Tl, Pb, Bi and Po, the cohesive energy is too high.", "A label such as Cl1 counts that element's sites, in the structure's order.", "The formation energy is relative to rhombohedral Bi, trigonal Se and Cl₂ molecules.", "Our list of phases has no other structure of this formula, so none was compared."], "caution": "Some of these results are doubtful; see the notes after them.", "values": {"formation_energy_eV_per_atom": -0.961, "energy_above_hull_meV_per_atom": 0, "cohesive_energy_eV_per_atom": 2.75, "band_gap_eV": 1.65, "gap_is_direct": false, "least_direct_gap_eV": 1.69, "density_g_per_cm3": 4.77, "volume_Å3_per_atom": 26.06, "magnetic_order": "none", "formation_energy_with_spin_orbit_eV_per_atom": -0.884, "band_gap_with_spin_orbit_eV": 1.62, "least_direct_gap_with_spin_orbit_eV": 1.66, "dimensions_of_bonding": 2, "is_polar": false, "nearest_neighbours_Å": {"Se–Se": 2.31, "Bi–Cl": 2.59}, "neighbours": {"Bi": "8 Cl at 2.59 to 3.25 Å [BiCl₈ square antiprism]", "Se": "2 Se at 2.31 Å (90° apart)", "Cl1 and Cl2": "4 Bi at 3.13 to 3.15 Å", "Cl3": "2 Bi at 2.63 and 2.87 Å (107° apart)", "Cl4": "3 Bi (1 at 2.65, 1 at 2.95 and 1 at 3.25 Å)", "Cl5": "1 Bi at 2.59 Å"}, "lowest_mixture_of_other_formulas": [{"formula": "BiCl3", "space_group": "Cmc2_1", "share_of_atoms": 0.727, "formation_energy_eV_per_atom": -1.23, "structure_is_from": "our own calculations"}, {"formula": "Se3Cl2", "space_group": "P2_1/c", "share_of_atoms": 0.227, "formation_energy_eV_per_atom": -0.272, "structure_is_by_analogy": true}, {"formula": "Se", "share_of_atoms": 0.045}], "energy_above_that_mixture_meV_per_atom": -4}, "structure": {"origin_choice": 2, "cell": {"a": 10.79, "c": 9.847}, "sites": [["Bi", "8g", 0.0195, 0.6435, 0.1546], ["Se", "8g", 0.1191, 0.3263, 0.4124], ["Cl", "2a", 0.25, 0.75, 0], ["Cl", "2c", 0.25, 0.25, 0.8068], ["Cl", "8g", 0.0234, 0.8837, 0.2806], ["Cl", "8g", 0.0521, 0.1433, 0.0648], ["Cl", "8g", 0.1114, 0.8469, 0.6302]], "relaxed_in": "r²SCAN+rVV10", "before_relaxation": {"source": "a calculated one from the Materials Project", "space_group": "P4/n", "origin_choice": 2, "cell": {"a": 10.975, "c": 10.521}, "sites": [["Bi", "8g", 0.0171, 0.6404, 0.1504], ["Se", "8g", 0.1217, 0.3293, 0.3923], ["Cl", "2a", 0.25, 0.75, 0], ["Cl", "2c", 0.25, 0.25, 0.8281], ["Cl", "8g", 0.017, 0.8783, 0.2734], ["Cl", "8g", 0.0517, 0.1377, 0.0598], ["Cl", "8g", 0.1045, 0.8497, 0.6455]]}}, "notes_on_the_results": {"notes": ["Through its 8 Cl, Bi shares faces with 2 Bi, edges with 3 Bi, and corners with 2 Bi. That count leaves out Se.", "The strongest bonds, judged by their lengths, form layers and separate Se₄ groups, and the shortest contact between those is Se–Cl at 3.13 Å.", "The relaxed crystal is itself among the listed phases, one from the Materials Project, and the Materials Project or the COD lists a sample in its space group.", "No moments survive from a start with parallel spins.", "The band gap is indirect, from M to Z. The least direct gap lies at A.", "Spin–orbit coupling narrows the gap in r²SCAN+rVV10 little, if at all. In our tests on such compounds of Pb, Bi or Po, that gap was typically 20 to 30% narrower than HSE06's, which may itself be too wide."]}, "run_times": {"relaxation_and_ground_state": ["The learned potential PET-MAD, first guess at the structure, which DFT may not use (44 atoms): 12 s on 4 vCPUs (AMD EPYC).", "r²SCAN+rVV10 single point (44 atoms, 3×3×3 k-mesh, spin-polarised): 20 s on 16 vCPUs (AMD EPYC).", "r²SCAN+rVV10 single point (44 atoms, 8 k-points): 24 s on 4 vCPUs (AMD EPYC).", "r²SCAN+rVV10 relaxation, 2 runs (44 atoms): 19 s (36 k-points, 2 steps) and 35 s (3×3×3 k-mesh, 8 steps) on 16 vCPUs (AMD EPYC).", "r²SCAN+rVV10 single point with band energies, 2 runs (44 atoms, 3×3×3 k-mesh): 36 s (bands at 32 k-points) and 38 s (bands at 33 k-points) on 16 vCPUs (AMD EPYC).", "r²SCAN+rVV10+SOC single point with band energies (44 atoms, 8 k-points, bands at 12 k-points): 57 s on 16 vCPUs (AMD EPYC).", "Together these used 57 vCPU-minutes."]}}